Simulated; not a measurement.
{"formula": "Ni(C2H8N2)(C2O4)", "space_group": "C2/m", "property": "band gap and magnetic moments under pressure", "method": {"name": "r²SCAN+rVV10, from cells of slightly less and more volume with the shape and atoms relaxed, at 0 K", "program": "dft", "known_error": "In our tests of r²SCAN on nine mostly stiff crystals without moments, the gap's dE/d ln V was on average 1.0 eV from the measured one and its dE/dP 7 meV per GPa, though a soft crystal's error per GPa can be many times that, and those tests say nothing of a magnet's slopes."}, "notes": ["The remaining notes are on the crystal's structure and ground state.", "Without a U, the gap in r²SCAN+rVV10 of a compound with moments on an open d shell can be several times too narrow.", "r²SCAN+rVV10 can choose the wrong magnetic order, or give one to a crystal that really has none."], "caution": "Some of these results are doubtful; see the notes after them.", "values": {"gap_slope_with_pressure_meV_per_GPa": null, "gap_slope_with_log_volume_eV": null, "least_direct_gap_slope_with_log_volume_eV": null, "log_moment_slope_with_log_volume": null, "hydrostatic_bulk_modulus_GPa": null}, "structure": {"cell": {"a": 7.516, "b": 8.234, "c": 5.368, "beta": 109.41}, "sites": [["N", "4i", 0.2968, 0, 0.1369], ["H", "8j", 0.1505, 0.3921, 0.1845], ["H", "8j", 0.1588, 0.4002, 0.746], ["Ni", "2a", 0, 0, 0], ["C", "4h", 0, 0.094, 0.5], ["C", "4i", 0.3931, 0, 0.9384], ["O", "8j", 0.0047, 0.1637, 0.2942]], "relaxed_in": "r²SCAN+rVV10", "starting_structure": "a measured one from the Crystallography Open Database"}, "ground_state": {"method": "r²SCAN+rVV10", "program": "dft", "energy_above_hull_meV_per_atom": 88, "band_gap_eV": 2.18, "magnetic_order": "antiferromagnetic"}, "notes_on_the_results": {"notes": ["Under pressure the cell has a strain that costs next to nothing, so no slope is given.", "Its elastic constants didn't settle whether the structure is mechanically stable, and these results are for it with its symmetry kept."]}, "run_times": {"this_property": ["r²SCAN+rVV10 relaxation in a fixed cell, 7 runs (38 atoms, 140 k-points, spin-polarised): from 29 s (2 steps) to 70 s (8 steps) on 16 vCPUs (AMD EPYC), summing to 6.3 min."]}}